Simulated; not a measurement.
{"material": "amorphous SiO₂/largely crystalline HfO₂ with an oxide layer of 75% B and 25% Lu", "family": "dipole layers between amorphous silica and largely crystalline hafnia", "design": {"dopant": "Lu", "codopant": "B", "share": 75}, "added_cations_1e14_per_cm2": {"B": 5.44, "Lu": 1.81}, "method": "Learned potentials made this structure. NEP89 quenched the two films, and PET-MAD relaxed them, and then, with every mass set to 25 u, melted the middle of the stack at 5000 K, held it at 3200 K for 4.5 ps, cooled it to 1400 K in 9 ps and then to 100 K, and relaxed it. r²SCAN at 500 eV (PAW, Γ point, dipole correction) then relaxed it for up to 12 steps, towards 0.12 eV/Å. Atoms tagged 0 stayed where the potentials put them, and those tagged 2 moved as one body. The undoped stacks' and crystalline oxides' values were calculated beforehand in the DFT code, with the same PAW files. A threshold shift is the vacuum step of a blank, which is the same stack with a layer of HfO₂, less this stack's.", "check_against_measurements": "This method missed its check: for six elements, differences between mean shifts were 0.32 V off, where 0.25 was allowed and predicting no change gives 0.44. That supports a large change's direction, and not its size. The other quantities are unchecked. No measured shift was compared for B. No measured shift was compared for Lu.", "limits": "There is no silicon channel, gate metal or fixed charge, and the layer was put at the interface by hand. The potentials have no explicit long-range electrostatics. PET-MAD's energies favour large dipoles more than r²SCAN's do, so it probably exaggerates differences between layers. The slab's free faces can set its gap. The melt's height is fixed by an assumed volume for each oxide, which the added thickness mostly repeats.", "note": "This is one small glass. Its step scatters from glass to glass by 0.6 to 1.2 V, depending on the layer, so only the mean of many is a prediction. A state's shares are as the DFT code divides it among the atoms, and another division would give other shares.", "zero_of_the_shifts": "The blank only adds HfO₂ to HfO₂, which should shift nothing, yet its vacuum step lies 0.26 ± 0.05 V from that of the stack with no layer, for an unknown cause. So the zero of these shifts is unsure by about that much, and those from the blank were mostly more negative than the measured ones. This layer's mean shift is negative from the blank and positive from the stack with no layer, so the calculation doesn't show which way it moves a threshold.", "threshold_shift_of_all_cells_V": {"mean": -0.133, "standard_error": 0.079, "cells": 128, "mean_from_the_stack_with_no_layer": 0.132}, "r2SCAN": {"vacuum_step_hafnia_less_silica_eV": -2.043, "slab_gap_eV": 3.537, "highest_filled_state_shares": {"Si": 0.01, "O": 0.94, "Hf": 0.03, "B": 0.02, "Lu": 0.0}, "lowest_empty_state_shares": {"Si": 0.52, "O": 0.48, "Hf": 0.0, "B": 0.0, "Lu": 0.0}, "threshold_shift_V": 0.068, "largest_force_left_eV_per_angstrom": 0.106, "dopants": {"B": {"effective_coordination_number": 2.96, "oxygen_bond_angstrom": 1.366, "share_of_its_oxygens_on_Si": 0.38, "share_of_its_oxygens_on_Hf": 0.5}, "Lu": {"effective_coordination_number": 6.35, "oxygen_bond_angstrom": 2.217, "share_of_its_oxygens_on_Si": 0.07, "share_of_its_oxygens_on_Hf": 0.93}}, "Si_O_Si_bridges": 41, "oxygens_on_one_Si": 13, "O_O_bonds": 0}, "structure_from_the_learned_potentials": {"cell_angstrom": [10.5, 10.5, 29.0], "elements": "Si Si O O O Si O Si Si O O Si O O Si O O O O O O Si O O Si Si Si Si O O O Si O O O O Si O Si O O O O O Si O O O Si O O Si O Si O O Si O O O Si O Si O O O O O Si O Si O O O O Hf O Hf O Hf O O Hf O Hf Hf O O Hf O O O Hf O Hf O Hf O O O Hf O Hf O Hf Hf O Hf O O O O O O O O O O O O Hf O O O O Hf Hf O O Hf O O O Hf Hf Hf O Hf O O Hf O O O B Lu B O O O B O B O B O O O Lu O O O O B", "tags": "01101100010001111011011010111101100111011111110010010011101000001100010021211111222212222112121221111122111221211121212122121212122221222111221111111111111111111111", "positions_angstrom": [[5.265, 9.789, 6.353], [8.367, 5.117, 8.979], [1.174, 5.892, 13.998], [4.364, 3.748, 6.758], [8.625, 5.219, 10.548], [3.072, 5.501, 16.476], [2.082, 4.79, 7.409], [4.171, 7.804, 8.366], [0.012, 1.104, 7.08], [3.549, 9.73, 12.018], [4.382, 6.175, 8.086], [0.307, 8.926, 6.088], [2.952, 1.602, 7.563], [9.991, 0.939, 13.975], [9.065, 8.303, 11.464], [7.712, 3.095, 13.763], [6.985, 6.673, 13.556], [5.263, 8.869, 7.731], [9.689, 4.22, 12.675], [9.824, 9.536, 12.127], [6.665, 4.502, 8.879], [3.733, 8.181, 11.536], [1.791, 2.926, 9.307], [0.81, 10.486, 6.192], [0.318, 10.414, 13.042], [8.231, 9.89, 6.325], [1.931, 5.828, 12.547], [6.447, 8.05, 12.827], [3.004, 4.621, 12.62], [1.305, 0.704, 12.041], [0.596, 0.721, 8.578], [6.607, 2.567, 12.69], [0.786, 7.628, 18.986], [3.448, 6.298, 5.717], [4.139, 8.991, 5.427], [6.281, 9.296, 13.825], [2.834, 0.61, 11.558], [6.82, 2.761, 11.051], [2.056, 1.378, 8.896], [2.54, 7.259, 12.102], [9.396, 8.22, 9.89], [1.23, 9.407, 13.964], [7.469, 8.452, 11.636], [8.769, 5.549, 14.68], [9.844, 5.419, 11.609], [3.517, 2.004, 11.978], [1.498, 8.148, 5.297], [10.365, 4.466, 8.885], [8.99, 3.984, 14.098], [6.758, 9.815, 5.667], [2.825, 8.132, 7.508], [5.89, 3.397, 9.833], [8.307, 6.558, 8.178], [2.994, 7.885, 5.9], [3.93, 8.07, 9.929], [2.869, 0.503, 9.943], [4.035, 3.543, 12.053], [8.932, 0.849, 6.717], [9.514, 6.909, 12.183], [9.318, 9.075, 5.399], [3.603, 5.219, 6.978], [0.397, 2.699, 6.97], [4.455, 2.186, 7.365], [5.073, 0.924, 6.528], [4.602, 4.036, 10.597], [0.92, 5.452, 11.308], [5.297, 2.321, 8.764], [10.45, 8.149, 7.507], [1.056, 3.74, 8.078], [5.06, 7.587, 12.206], [9.045, 8.014, 8.336], [8.076, 9.159, 7.758], [2.148, 5.625, 23.643], [6.172, 2.129, 16.164], [9.144, 5.625, 23.639], [0.397, 5.495, 15.772], [2.397, 8.92, 15.971], [4.082, 5.852, 19.643], [0.131, 4.697, 17.898], [7.375, 0.437, 19.612], [9.137, 2.815, 23.699], [2.143, 0.374, 23.649], [0.395, 1.666, 23.277], [0.399, 0.413, 21.693], [9.231, 3.136, 18.178], [9.15, 9.504, 22.179], [9.149, 0.376, 23.651], [0.394, 3.139, 21.891], [3.896, 6.915, 23.275], [7.339, 9.545, 18.152], [6.121, 5.28, 16.753], [5.645, 8.065, 23.702], [7.366, 5.497, 19.565], [5.641, 0.374, 23.635], [2.202, 8.712, 17.922], [7.404, 0.407, 21.693], [2.147, 4.252, 22.172], [9.213, 4.399, 20.08], [0.506, 2.1, 17.694], [2.116, 4.781, 19.88], [2.098, 3.309, 18.226], [5.607, 9.767, 20.097], [9.141, 4.25, 22.173], [7.382, 5.661, 21.693], [0.2, 5.878, 19.578], [3.933, 0.789, 19.487], [9.089, 1.706, 19.542], [5.639, 4.254, 22.176], [2.148, 2.817, 23.7], [9.249, 9.746, 20.068], [2.146, 8.067, 23.701], [8.454, 1.675, 16.804], [2.183, 9.868, 19.959], [5.534, 4.459, 20.02], [7.4, 8.385, 21.89], [5.861, 1.676, 19.246], [5.641, 5.622, 23.654], [0.533, 10.055, 17.925], [3.884, 0.405, 21.688], [3.728, 4.845, 17.878], [5.646, 9.496, 22.172], [5.638, 2.815, 23.7], [3.642, 7.53, 18.73], [3.897, 8.381, 21.882], [2.052, 1.964, 19.821], [3.891, 1.665, 23.269], [10.298, 0.9, 15.93], [3.893, 3.129, 21.874], [3.679, 2.212, 17.974], [7.395, 6.914, 23.277], [0.399, 8.385, 21.88], [0.4, 5.662, 21.688], [7.388, 3.135, 21.88], [0.494, 0.656, 19.594], [0.399, 6.918, 23.271], [2.147, 9.503, 22.174], [3.9, 5.658, 21.691], [5.514, 8.579, 18.263], [3.986, 9.943, 18.005], [5.925, 6.927, 19.443], [7.391, 1.668, 23.271], [9.151, 8.065, 23.703], [1.707, 0.63, 15.543], [8.844, 6.77, 19.171], [7.27, 1.436, 16.012], [5.537, 3.347, 17.654], [5.458, 6.312, 16.262], [9.546, 9.507, 16.025], [6.461, 0.979, 12.966], [5.3, 3.437, 13.06], [1.855, 9.819, 15.141], [2.121, 4.204, 16.136], [9.436, 8.238, 15.567], [7.378, 0.398, 15.12], [8.159, 6.702, 14.211], [4.238, 6.069, 15.559], [9.943, 3.556, 15.348], [5.764, 7.617, 16.564], [9.374, 8.612, 18.204], [9.906, 7.24, 16.393], [8.694, 7.937, 14.476], [1.907, 6.557, 16.83], [7.501, 3.982, 18.265], [6.702, 0.082, 13.976]]}, "structure_after_r2SCAN": {"cell_angstrom": [10.5, 10.5, 29.0], "elements": "Si Si O O O Si O Si Si O O Si O O Si O O O O O O Si O O Si Si Si Si O O O Si O O O O Si O Si O O O O O Si O O O Si O O Si O Si O O Si O O O Si O Si O O O O O Si O Si O O O O Hf O Hf O Hf O O Hf O Hf Hf O O Hf O O O Hf O Hf O Hf O O O Hf O Hf O Hf Hf O Hf O O O O O O O O O O O O Hf O O O O Hf Hf O O Hf O O O Hf Hf Hf O Hf O O Hf O O O B Lu B O O O B O B O B O O O Lu O O O O B", "tags": "01101100010001111011011010111101100111011111110010010011101000001100010021211111222212222112121221111122111221211121212122121212122221222111221111111111111111111111", "positions_angstrom": [[5.265, 9.789, 6.353], [8.377, 5.114, 8.972], [1.199, 5.941, 13.945], [4.364, 3.748, 6.758], [8.629, 5.23, 10.544], [3.183, 5.501, 16.499], [2.082, 4.79, 7.409], [4.171, 7.804, 8.366], [0.012, 1.104, 7.08], [3.559, 9.766, 12.024], [4.382, 6.175, 8.086], [0.307, 8.926, 6.088], [2.952, 1.602, 7.563], [9.973, 0.941, 13.978], [9.076, 8.334, 11.458], [7.752, 3.145, 13.735], [7.008, 6.735, 13.562], [5.263, 8.869, 7.731], [9.737, 4.265, 12.669], [9.873, 9.56, 12.088], [6.665, 4.502, 8.879], [3.754, 8.225, 11.53], [1.792, 2.926, 9.304], [0.81, 10.486, 6.192], [0.324, 10.447, 13.031], [8.231, 9.89, 6.325], [1.949, 5.865, 12.494], [6.46, 8.115, 12.843], [3.02, 4.66, 12.593], [1.33, 0.763, 12.073], [0.596, 0.721, 8.578], [6.624, 2.614, 12.682], [0.798, 7.674, 18.935], [3.448, 6.298, 5.717], [4.139, 8.991, 5.427], [6.282, 9.351, 13.85], [2.85, 0.649, 11.567], [6.829, 2.783, 11.044], [2.056, 1.378, 8.896], [2.56, 7.297, 12.075], [9.39, 8.225, 9.887], [1.228, 9.44, 13.963], [7.49, 8.527, 11.664], [8.787, 5.593, 14.67], [9.856, 5.452, 11.585], [3.547, 2.037, 11.982], [1.498, 8.148, 5.297], [10.365, 4.466, 8.885], [9.029, 4.033, 14.086], [6.758, 9.815, 5.667], [2.825, 8.132, 7.508], [5.893, 3.402, 9.825], [8.307, 6.558, 8.178], [2.994, 7.885, 5.9], [3.944, 8.099, 9.925], [2.866, 0.523, 9.957], [4.056, 3.576, 12.044], [8.932, 0.849, 6.717], [9.506, 6.932, 12.176], [9.318, 9.075, 5.399], [3.603, 5.219, 6.978], [0.397, 2.699, 6.97], [4.455, 2.186, 7.365], [5.073, 0.924, 6.528], [4.61, 4.053, 10.584], [0.928, 5.502, 11.266], [5.297, 2.321, 8.764], [10.45, 8.149, 7.507], [1.056, 3.74, 8.078], [5.081, 7.646, 12.208], [9.045, 8.014, 8.336], [8.076, 9.159, 7.758], [2.138, 5.747, 23.632], [6.247, 2.371, 16.161], [9.133, 5.747, 23.628], [0.494, 5.549, 15.73], [2.47, 8.996, 15.933], [4.093, 5.952, 19.66], [0.204, 4.762, 17.869], [7.4, 0.58, 19.61], [9.126, 2.938, 23.688], [2.132, 0.496, 23.638], [0.384, 1.788, 23.266], [0.388, 0.535, 21.682], [9.268, 3.22, 18.116], [9.14, 9.626, 22.168], [9.138, 0.498, 23.64], [0.383, 3.261, 21.88], [3.885, 7.037, 23.264], [7.344, 9.664, 18.199], [6.199, 5.594, 17.453], [5.635, 8.187, 23.691], [7.304, 5.584, 19.42], [5.631, 0.496, 23.624], [2.22, 8.76, 17.87], [7.393, 0.53, 21.682], [2.136, 4.374, 22.161], [9.196, 4.517, 20.047], [0.534, 2.139, 17.699], [2.092, 4.865, 19.909], [2.093, 3.367, 18.264], [5.592, 9.906, 20.106], [9.13, 4.372, 22.162], [7.371, 5.783, 21.682], [0.183, 5.946, 19.564], [3.903, 0.855, 19.501], [9.116, 1.793, 19.498], [5.628, 4.377, 22.165], [2.138, 2.939, 23.689], [9.266, 9.84, 20.048], [2.135, 8.189, 23.69], [8.502, 1.77, 16.742], [2.176, 9.944, 19.955], [5.519, 4.545, 20.019], [7.39, 8.507, 21.879], [5.834, 1.766, 19.266], [5.63, 5.745, 23.643], [0.555, 10.113, 17.883], [3.873, 0.528, 21.677], [3.697, 4.855, 17.951], [5.636, 9.618, 22.161], [5.628, 2.937, 23.689], [3.666, 7.576, 18.653], [3.886, 8.503, 21.871], [2.034, 2.049, 19.843], [3.88, 1.788, 23.258], [10.324, 0.924, 15.928], [3.882, 3.251, 21.864], [3.658, 2.243, 17.981], [7.384, 7.036, 23.266], [0.388, 8.507, 21.869], [0.39, 5.784, 21.677], [7.378, 3.257, 21.87], [0.489, 0.716, 19.568], [0.388, 7.041, 23.26], [2.137, 9.625, 22.163], [3.889, 5.78, 21.68], [5.519, 8.685, 18.376], [3.978, 10.004, 18.03], [5.888, 7.094, 19.636], [7.381, 1.79, 23.26], [9.14, 8.187, 23.692], [1.724, 0.686, 15.506], [8.823, 6.829, 19.061], [7.289, 1.584, 15.99], [5.507, 3.382, 17.766], [5.589, 6.46, 16.597], [9.509, 9.555, 16.021], [6.456, 1.031, 12.97], [5.321, 3.493, 13.054], [1.888, 9.877, 15.109], [2.213, 4.25, 16.085], [9.484, 8.285, 15.536], [7.291, 0.496, 15.161], [8.202, 6.752, 14.179], [4.542, 5.953, 15.783], [9.992, 3.617, 15.339], [5.863, 7.779, 16.632], [9.362, 8.685, 18.176], [10.012, 7.307, 16.348], [8.755, 7.979, 14.44], [2.041, 6.613, 16.731], [7.497, 3.86, 18.34], [6.672, 0.15, 13.997]]}, "run_times": ["melt and quench of 2 cells with the learned potential PET-MAD, 64 runs (164 atoms): 1,990 to 3,538 s each on 4 vCPUs (AMD EPYC, Intel Xeon).", "r²SCAN relaxation, 128 runs (164 atoms): 103 to 1,039 s each on 16 vCPUs (AMD EPYC, Intel Xeon).", "HSE06 single point, 4 runs (164 atoms): 439 to 869 s each on 16 vCPUs (AMD EPYC, Intel Xeon)."]}